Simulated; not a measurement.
{"formula": "Mg3Nb2O8", "space_group": "Cmce", "property": "point defect", "of": {"defect": "O vacancy", "site": ["O", "8f", 0, 0.2434, 0.2322]}, "method": {"name": "r²SCAN supercell at one k-point, searched from several starting structures in PBEsol, corrected for its size, and set against HSE06's band edges", "program": "VASP 6.6.1, with our DFT code for the band edges and the permittivity, and pydefect 0.10.1 for the correction", "known_error": "Seven anion vacancies' levels were 0.6 eV from measured ones on average; formation energies were 0.5 eV off for Schottky and Frenkel pairs, nearly all in halides, and a like calculation of neutral oxygen vacancies was 0.8 eV off."}, "notes": ["The remaining notes are on the crystal's structure and ground state.", "In a wide-gap oxide of Ti, V, Nb, Ta, Mo or W, the gap in r²SCAN is typically 0 to 15% below the measured edge of absorption, by our tests."], "caution": "Some of these results are doubtful; see the notes after them.", "values": {"host_band_gap_eV": 6.11, "stable_charges": [2, 1, 0, -1], "further_charges_may_be_stable": true, "transition_levels": [{"charges": "+2/+1", "above_valence_band_eV": 4.22, "below_conduction_band_eV": 1.89, "kind": "electron localised at the defect"}, {"charges": "+1/0", "above_valence_band_eV": null, "below_conduction_band_eV": null}, {"charges": "0/-1", "above_valence_band_eV": 5.46, "below_conduction_band_eV": 0.65}], "formation_energy_with_fermi_level_at_valence_band_top_eV": {"+2": -6.01, "+1": -1.79, "0": 2.63, "-1": 8.09}, "formation_energy_with_fermi_level_in_mid_gap_eV": 0.1, "growth_for_these_energies": {"favours_the_defect": "most", "chemical_potentials_from_elements_at_0_K_eV": {"O": -3.84}, "in_equilibrium_with": ["the phases into which the crystal would decompose, in its place", "solid MgNb₂O₆ from the Materials Project", "solid MgNb₂O₄ from our own calculations"]}, "opposite_growth": {"chemical_potentials_from_elements_at_0_K_eV": {"O": -1.1}, "in_equilibrium_with": ["the phases into which the crystal would decompose, in its place", "O₂ gas at 1000 K and 1 bar"], "adds_to_formation_energy_eV": 2.74}, "unpaired_electrons": {"+2": 0, "+1": 1, "0": 0, "-1": 1}, "capture_of_a_carrier": {"charge_before": 1, "captures": "hole", "zero_phonon_line_eV": 4.22, "relaxation_energy_eV": 0.94, "mean_phonon_energy_meV": 76, "huang_rhys_factor": 12.3, "classical_barrier_to_nonradiative_capture_eV": 2.85, "emission_peak_if_radiative_eV": 3.28, "emission_width_at_300_K_eV": 0.67}}, "structure": {"cell": {"a": 6.124, "b": 11.861, "c": 8.574}, "sites": [["Mg", "4a", 0, 0, 0], ["Mg", "8e", 0.25, 0.1305, 0.25], ["Nb", "8f", 0, 0.1246, 0.6176], ["O", "8f", 0, 0.0012, 0.2423], ["O", "8f", 0, 0.2434, 0.2322], ["O", "16g", 0.2418, 0.1162, 0.4917]], "relaxed_in": "r²SCAN", "starting_structure": "a guess, made by putting other elements into another crystal's structure, and relaxing or resizing it with learned potentials"}, "ground_state": {"method": "r²SCAN", "program": "our DFT code", "energy_above_hull_meV_per_atom": 46, "magnetic_order": "none"}, "notes_on_the_results": {"notes": ["Charges from +2 to −4 were calculated, in a supercell of 78 atoms whose images lie 10.5 Å apart. There, at one mean-value k-point, away from Γ, VASP relaxed 21 defect structures with PBEsol, and then, with r²SCAN, the best at each charge that the defect held. A relaxation stops, often at its first step in the second functional, once it is predicted to gain under 4 meV more in the first or 8 meV in the second, and that gain is counted. One that runs out of steps may have up to 50 meV left. The size correction (after Kumagai and Oba) uses a static permittivity of 8.1 to 9.1 by axis. Of three sites it is on the one that is lowest at a charge of +2, by 2.11 and 2.88 eV in PBEsol. Its other charges were started only there, and on another site its levels may differ.", "Aligned by the mean electrostatic potential, HSE06's valence-band top lies 0.75 eV below r²SCAN's, and its conduction-band bottom 0.39 eV above r²SCAN's, whose gap is 4.97 eV with the supercell's settings. Unless it is said below, a deep level stays put while those edges move, so its depth changes by that edge's shift.", "At the level (+2/+1) the electron is localised on a single Nb (one with 6 O neighbours). Its energy is taken from the orbital that it fills, in the distorted cell with that orbital empty, since r²SCAN would spread it out, and moves with the conduction-band bottom from r²SCAN to HSE06. The level (+1/0) isn't settled, since if the localised electron comes out too deep, it comes out too near the conduction band. The crossing (+2/0) doesn't depend on that, and lies 4.32 eV above the valence-band top.", "At a charge of +2, one O atom nearby moves 3.1 Å, into the empty site (so that the vacancy is then on that atom's site), and then has 1 Nb at 1.87 Å and 2 Mg at 2.05 Å. At a charge of 0, its nearest Nb (at first 1.85 Å away) moves about 0.1 Å outwards, and its 2 nearest Mg (at first 2.04 Å away) move by under 0.05 Å on average. At a charge of −1, with one unpaired electron and 70% of the atoms' spin on one Nb, its nearest Nb (at first 1.85 Å away) moves about 0.05 Å outwards, and its 2 nearest Mg (at first 2.04 Å away) move about 0.05 Å inwards. At a charge of −3, with one unpaired electron and 60% of the atoms' spin on two Nb, its nearest Nb (at first 1.85 Å away) moves about 0.2 Å outwards, and its 2 nearest Mg (at first 2.04 Å away) move by under 0.05 Å on average. At a charge of +1 the defect has the localised electron. 73% of its orbital is on one Nb. The Nb's 6 bonds to O, of 1.86 to 2.28 Å, lengthen by between 0.04 and 0.18 Å.", "At a charge of −2 it or the atoms near it can rearrange, but the best such structure that was found misses being stable by 0.02 eV where it comes nearest: its nearest Nb (at first 1.85 Å away) moves about 0.05 Å outwards, and its 2 nearest Mg (at first 2.04 Å away) move about 0.05 Å inwards.", "These energies put the crystal 46 meV per atom above its competing phases of other formulas, so it is taken as level with them, which narrows the chemical potentials' range or fixes them.", "At a charge of +1 the defect can capture a hole from the valence-band top, which frees 4.22 eV. The atoms then move, by 1.6 amu^½ Å in mass-weighted distance, and give 0.94 eV to phonons, so the emission peaks at 3.28 eV. Of that relaxation, 0.34 eV is the correction for the cell's size, mostly for the ions' polarisation beyond it. The motion and its forces are only those within the cell. By the forces that set off that motion, the phonons' mean energy is 76 meV, and so the Huang–Rhys factor is 12. That makes the band 0.63 eV wide at half its height in the cold, and 0.67 eV at 300 K. The two states' parabolas cross 2.9 eV up, which is the classical barrier to capture without light. Any error in HSE06's gap passes into these energies. Stiff modes rule the phonons' mean energy, so the Huang–Rhys factor is a lower bound. The hole is taken from its band's edge, though by this method it first traps itself in this crystal, by 0.57 eV, which would lower the zero-phonon line by as much. In our tests in GaN, this method's emission peaks were 0.15 to 0.9 eV too low.", "At a charge of −3 the defect has more electrons than its kind usually holds. The extra electrons may be trapped on the host's atoms beside it, and no run shows whether they would be lower if trapped far away.", "At a charge of −3, but for the move of the conduction-band bottom to HSE06's, electrons are bound hardly more deeply than in the perfect crystal, if at all, and may lie on the host. So that charge isn't counted. By this method an electron also traps itself in the perfect crystal, by 0.91 eV, so no more than the rest of its depth binds it to the defect. Whether a charge more negative than −1 is stable isn't known, since that turns on an energy that this method can't give.", "These numbers aren't settled, and are only for information. With the Fermi level at the valence-band top, the formation energy came out at 14.09 eV at a charge of −2, 20.04 eV at −3 and 26.29 eV at −4. Counted from the valence-band top, the runs put the level (+1/0) at 4.42 eV and the level (−1/−3) at 5.97 eV.", "O₂ is taken as no richer than at 1000 K and 1 bar, and all else is at 0 K. With the Fermi level less than 3.00 eV above the valence-band top its energy is below zero, so it would form until it had pushed the Fermi level back.", "By this method, the last electron at a charge of −1 is bound hardly more deeply, if at all, than one that traps itself in the perfect crystal, which gains 0.91 eV with its self-interaction avoided. So it may belong or pass to the host, and that charge may not be stable. The charge +1 is stable by only 0.10 eV, which is within this method's error, so it may not be stable at all. At a charge of +2 the vacancy has moved from the site that is named to a neighbouring one, which may be of another kind. Only the nearest neighbours are listed, so longer bonds may be left out. In such a compound of Nb, HSE06's gap may be too wide as well as too narrow, and the levels' depths err with it. The edges' error also passes into the formation energies of charged states, and of those with a shallow or localised carrier."]}, "run_times": {"this_property": ["Our DFT code, r²SCAN single point (26 atoms, 45 k-points): 11 s on 4 vCPUs (Intel Xeon).", "Our DFT code, HSE06 single point with band energies (26 atoms, 3×3×3 k-mesh, bands at 4 k-points): 2.0 min on 16 vCPUs (Intel Xeon).", "Our DFT code, r²SCAN single point with band energies (26 atoms, 90 k-points, bands at 4 k-points): 23 s on 4 vCPUs (Intel Xeon).", "Our DFT code, r²SCAN DFPT Γ-point phonons, permittivity and Born charges with their ground state (26 atoms, 45 k-points, further k-points of its own for the field's response): 55 s on 16 vCPUs (AMD EPYC).", "pydefect, finite-size charge corrections, 27 runs: 2 to 4 s each on 4 vCPUs, summing to 72 s.", "Its runs, timed or not, include those on the perfect crystal, and any on an element, but not those behind its hull of competing phases."]}}